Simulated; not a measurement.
{"formula": "CsYGeS3", "space_group": "P2_1/m", "property": "refractive index and optical absorption", "method": {"name": "r²SCAN+rVV10 by independent particles, moved to HSE06's gap, without excitons, local fields, phonons or spin–orbit coupling", "program": "dft", "known_error": "In our tests on 54 crystals with direct gaps over 1.2 eV, it missed the refractive index measured below the gap by 3% on average, while Abbe numbers were about a quarter too high, and absorption near the edge was often only half the measured."}, "notes": ["The onsets share the error of HSE06's gap. In our tests on 150 semiconductors to which it gave 1 to 4 eV, HSE06 missed the measured gap by 0.3 eV on average, and was up to about 1 eV too narrow in ionic ones.", "The remaining notes are on the crystal's structure and ground state.", "The gap in r²SCAN+rVV10 is typically 20 to 30% too narrow, by our tests."], "caution": "Some of these results are doubtful; see the notes after them.", "values": {"refractive_index_at_long_wavelengths": 2.41, "electronic_permittivity": 5.83, "refractive_index_at_589_nm": 2.7, "refractive_index_at_589_nm_by_polarisation": {"at 10° from c": 2.35, "at 32° from a": 2.63, "along b": 3.1}, "birefringence_at_long_wavelengths": 0.386, "birefringence_at_589_nm": 0.753, "abbe_number": null, "onset_of_direct_absorption_at_1_per_μm_eV": 1.89, "onset_above_band_gap_eV": 0.15, "onset_of_direct_absorption_at_10_per_μm_eV": 2.67, "direct_absorption_at_589_nm_per_μm": 3.9, "efficiency_of_an_ideal_solar_cell_0.5_μm_thick_by_direct_absorption_percent": 21.6}, "structure": {"cell": {"a": 8.756, "b": 3.903, "c": 11.081, "beta": 112.06}, "sites": [["Cs", "2e", 0.2349, 0.25, 0.2779], ["Y", "2e", 0.6338, 0.25, 0.1545], ["Ge", "2e", 0.1309, 0.25, 0.5613], ["S", "2e", 0.1248, 0.25, 0.7674], ["S", "2e", 0.5963, 0.25, 0.9016], ["S", "2e", 0.6786, 0.25, 0.4153]], "relaxed_in": "r²SCAN+rVV10", "starting_structure": "a calculated one from the Open Quantum Materials Database"}, "ground_state": {"method": "r²SCAN+rVV10", "program": "dft", "energy_above_hull_meV_per_atom": 48, "magnetic_order": "none"}, "notes_on_the_results": {"notes": ["Every transition is moved up by 0.39 eV, which makes the least direct gap 1.86 eV, as in HSE06. The band gap in HSE06 is 1.74 eV, and without phonons nothing is absorbed between the two.", "The transition across r²SCAN+rVV10's least direct gap, at Γ, is weak: its Kane energy 2|p|²/m is 0.41 eV, as a mean over polarisations. The first transition at that point whose mean Kane energy is 1 eV or more lies 1.33 eV higher.", "Some polarisation reaches 1 per μm at 1.86 eV, and at 2.89 eV all of them do, a spread of 1.03 eV. The first polarisation lies at 34° from a and the last along c, 81° apart.", "Up to 9 eV, the mean ε₂, smoothed by 0.1 eV, has 6 peaks, of which the lowest in energy and the most prominent are 0.83 at 2.1 eV, 5.8 at 2.8 eV, 6.8 at 4.6 eV and 7.9 at 7.0 eV.", "Light of 589 nm lies above the direct gap, so the index there is the real part of a complex one, which we haven't tested and which can change fast with the wavelength. The mean index rises by 0.2868 from 656 to 486 nm, for an Abbe number of 5.9, which doesn't count, since the crystal absorbs at or near those wavelengths.", "Sunlight (AM1.5G) offers 21.3 mA/cm² above the band gap of 1.74 eV, of which a film 500 nm thick on a mirror, with no reflection at its front, absorbs 16.3 by direct transitions. With only the radiative loss of a perfect absorber with that gap, a film's efficiency would be 21.6%."]}, "run_times": {"this_property": ["HSE06 single point with band energies (12 atoms, 48 k-points, bands at 3 k-points): 43 s on 16 vCPUs (Intel Xeon).", "r²SCAN+rVV10 single point with independent-particle optics (12 atoms, 48 k-points, 24-point k-mesh for the optics, 125 bands, k·p interpolation between the k-points): 36 s on 4 vCPUs (AMD EPYC).", "r²SCAN+rVV10 single point with independent-particle optics (12 atoms, 48 k-points, 1 k-point for the optics, 30 empty bands): 33 s on 4 vCPUs (Intel Xeon).", "Together these used 16 vCPU-minutes."]}}